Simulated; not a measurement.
{"formula": "CrPd5Au2", "space_group": "I4/mmm", "property": "electric field gradients and quadrupole couplings", "method": {"name": "r²SCAN", "program": "our DFT code", "known_error": "These runs use our DFT code's usual PAW data, as the ground state did."}, "notes": ["The gradients are for atoms at rest. Vzz is the tensor's principal value of largest size. A coupling is the size of eQVzz/h, for the isotope's tabulated quadrupole moment Q (Stone, IAEA, INDC(NDS)-0833, 2021). A site's number counts its element's sites in the structure's order.", "Spin–orbit coupling is left out, which can move the gradients at and beside Au. In our tests it moved some heavy elements' by next to nothing, and Bi's in Bi₂Se₃ by over half.", "The gradients are those of the magnetic state, whose order, uneven filling of the orbitals or slight distortion can give a site a gradient or an asymmetry that the structure's symmetry forbids. Where it makes a site's atoms differ, the largest is given. An NQR line leaves out the hyperfine field of that order, which would split it.", "The remaining notes are on the crystal's structure and ground state.", "r²SCAN puts the magnetic metals Cr, Fe and Co too low in energy beside many of their compounds, so one that has been made can seem unstable, most of all where that element is among its competing phases.", "r²SCAN can give a metal moments that are too large, or that the real one lacks, and can choose the wrong order."], "caution": "Some of these results are doubtful; see the notes after them.", "structure": {"cell": {"a": 5.631, "c": 7.829}, "sites": [["Cr", "2a", 0, 0, 0], ["Pd", "2b", 0, 0, 0.5], ["Pd", "8f", 0.25, 0.25, 0.25], ["Au", "4c", 0, 0.5, 0]], "relaxed_in": "r²SCAN", "starting_structure": "a calculated one from the Alexandria database"}, "values": {"sites": {"Cr": {"Vzz_1e21_V_per_m2": 1.31, "asymmetry": 0.0, "isotope": "53Cr", "quadrupole_coupling_size_MHz": 4.76, "highest_NQR_line_MHz": 2.38}, "Pd1": {"Vzz_1e21_V_per_m2": 1.72, "asymmetry": 0.0, "isotope": "105Pd", "quadrupole_coupling_size_MHz": 27.4, "highest_NQR_line_MHz": 8.22}, "Pd2": {"Vzz_1e21_V_per_m2": 5.88, "asymmetry": 0.27, "isotope": "105Pd", "quadrupole_coupling_size_MHz": 93.8, "highest_NQR_line_MHz": 27.7}, "Au": {"Vzz_1e21_V_per_m2": 9.49, "asymmetry": 0.24, "Vzz_axis": "at right angles to c (towards a neighbouring Cr)", "isotope": "197Au", "quadrupole_coupling_size_MHz": 126, "highest_NQR_line_MHz": 63.4}}}, "ground_state": {"method": "r²SCAN", "program": "our DFT code", "energy_above_hull_meV_per_atom": 11, "magnetic_order": "ferromagnetic"}, "notes_on_the_results": {"notes": ["By Löwdin's projections in our DFT code, Au's d orbitals hold 9.70 electrons, and dxy + dx²−y² − (dxz + dyz)/2 − dz² is +0.02, with z along the axis of Vzz. These counts move charge from anions to cations, so they compare only between sites with like neighbours, and to about 0.03 electron. A positive imbalance makes Vzz more positive, but uneven p orbitals, which aren't counted, often outweigh it.", "The gradient at Pd1 and Pd2 is what is left of large parts that cancel. In our repeats of gradients over 0.3 × 10²¹ V/m² that passed our other checks, our DFT code's and VASP's sizes differed by over a quarter at 3 of 36 sites of Pd.", "The gradient at Au is less sure than the known error says. Those of linear gold(I) were 11 to 38% too small, and those of square-planar gold(III) up to 1.9 mm/s off, most of all where the measured one is near zero.", "At Cr, Pd1 and Pd2, a coarser mesh of k-points may change the gradient by up to a quarter, or by 0.04 × 10²¹ V/m² where it is small."]}, "run_times": {"this_property": ["Our DFT code, r²SCAN single point with electric field gradients (8 atoms, 15×15×15 k-mesh, spin-polarised): 49 s on 16 vCPUs (Intel Xeon).", "Our DFT code, r²SCAN single point with electric field gradients on a coarser k-mesh as a check (8 atoms, 1,536 k-points, spin-polarised): 3.9 min on 4 vCPUs (Intel Xeon).", "Our DFT code, r²SCAN single point (8 atoms, 1,024 k-points, spin-polarised): 30 s on 16 vCPUs (AMD EPYC).", "Together these used 37 vCPU-minutes."]}}